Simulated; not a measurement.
{"formula": "Sc2Cr2Ge2C", "space_group": "C2/m", "property": "relaxed structure and formation energy", "method": {"name": "r²SCAN", "program": "dft", "known_error": "On magnetic metals in our tests, it missed measured formation enthalpies by 0.08 eV per atom and volumes by 2% on average. Its competing phases and elements may have used any of our builds. Put on one zero, their energies agreed within 0.13 meV per atom in nine of ten, but about one magnetic run in fifty ended in another state."}, "notes": ["A learned potential took the relaxation's first steps, and DFT finished it. No distortion of lower symmetry was looked for, except any that an order of spins or orbitals brings, so the crystal may be unstable against one.", "The hull is built from a list of measured and predicted phases of these elements, in the same method. Most of those were relaxed by a learned potential and then loosely by DFT, which in a few left the potential's cell as it was.", "In our tests the cohesive energies of 22 transition metals missed by 0.4 eV per atom on average, and a compound carries its elements' errors in proportion.", "The states at the Fermi level are averaged over about 0.1 eV.", "r²SCAN puts the magnetic metals Cr, Fe and Co too low in energy beside many of their compounds, so one that has been made can seem unstable, most of all where that element is among its competing phases. In our tests, the formation energies of CoSb, Co₂P, Zr₂Co, HfCo₂, FeGe, FeSi and Cr₃Si lay about 0.1 to 0.2 eV per atom above measured ones, but those of Pt's alloys with Cr or Fe (CrPt₃, FePt, FePt₃ and Fe₃Pt) lay about as far below.", "r²SCAN can give a metal moments that are too large, or that the real one lacks, and can choose the wrong order."], "values": {"formation_energy_eV_per_atom": -0.512, "energy_above_hull_meV_per_atom": 46, "cohesive_energy_eV_per_atom": 4.86, "band_gap_eV": 0.0, "states_at_fermi_level_per_eV_per_atom": 0.38, "unenhanced_sommerfeld_coefficient_mJ_per_K2_per_mol_of_atoms": 0.89, "density_g_per_cm3": 5.45, "volume_Å3_per_atom": 15.28, "magnetic_order": "antiferromagnetic", "kind_of_order_is_decided_in_this_method": true, "net_moment_μB_per_formula_unit": 0.0, "dimensions_of_bonding": 3, "is_polar": false, "nearest_neighbours_Å": {"Cr–C": 1.89, "Sc–C": 2.44, "Cr–Ge": 2.45}, "neighbours": {"Sc": "2 C at 2.44 Å (98° apart), 5 Ge (1 at 2.84, 2 at 2.86 and 2 at 3.03 Å), 5 Cr (2 at 3.07, 2 at 3.11 and 1 at 3.19 Å) and 1 Sc at 3.21 Å", "Cr": "1 C at 1.89 Å, 3 Ge (2 at 2.45 and 1 at 2.51 Å), 2 Cr at 2.53 Å and 5 Sc (2 at 3.07, 2 at 3.11 and 1 at 3.19 Å)", "Ge": "3 Cr (2 at 2.45 and 1 at 2.51 Å), 1 Ge at 2.49 Å and 5 Sc (1 at 2.84, 2 at 2.86 and 2 at 3.03 Å)", "C": "2 Cr at 1.89 Å (180° apart) and 4 Sc at 2.44 Å [CCr₂Sc₄ octahedron, angles 82 to 98°]"}, "lowest_mixture_of_other_formulas": [{"formula": "Sc7Cr5Ge9", "space_group": "Fmmm", "share_of_atoms": 0.667, "formation_energy_eV_per_atom": -0.636, "structure_is_from": "the Materials Project"}, {"formula": "Sc2Cr2C3", "space_group": "C2/m", "share_of_atoms": 0.222, "formation_energy_eV_per_atom": -0.442, "structure_is_by_analogy": true}, {"formula": "Cr3C2", "space_group": "Pnma", "share_of_atoms": 0.106, "formation_energy_eV_per_atom": -0.004, "structure_is_from": "the Materials Project"}, {"formula": "C", "share_of_atoms": 0.005}], "energy_above_that_mixture_meV_per_atom": 11}, "structure": {"cell": {"a": 10.395, "b": 3.685, "c": 6.729, "beta": 123.91}, "sites": [["Sc", "4i", 0.436, 0, 0.7206], ["Cr", "4i", 0.2038, 0, 0.0744], ["Ge", "4i", 0.1418, 0, 0.6568], ["C", "2a", 0, 0, 0]], "relaxed_in": "r²SCAN", "before_relaxation": {"source": "a calculated one from the Alexandria database", "space_group": "C2/m", "cell": {"a": 10.419, "b": 3.534, "c": 6.775, "beta": 122.92}, "sites": [["Sc", "4i", 0.4369, 0, 0.7253], ["Cr", "4i", 0.2019, 0, 0.0697], ["Ge", "4i", 0.1426, 0, 0.6567], ["C", "2a", 0, 0, 0]]}}, "notes_on_the_results": {"notes": ["The formation energy is relative to hcp Sc (ferromagnetic in r²SCAN, unlike the real metal; the moments lower that metal by about 40 meV per Sc atom), antiferromagnetic bcc Cr, diamond Ge and graphite.", "The crystal lies 46 meV per atom above another structure of this formula, one from Alexandria in space group I4/mmm. That structure has a formation energy of −0.558 eV per atom and 15.6 Å³ per atom, and is listed with 7 atoms in its primitive cell. On its own mesh of k-points, that structure's gap is zero in r²SCAN."]}, "run_times": {"relaxation_and_ground_state": ["The learned potential PET-OMat, first guess at the structure, which DFT may not use (7 atoms): 10 s on 4 vCPUs (AMD EPYC).", "r²SCAN single point, 16 runs (7 atoms): from 15 s (320 k-points, light settings) to 45 s (320 k-points, spin-polarised, light settings) on 4 vCPUs (Intel Xeon), summing to 6.6 min.", "r²SCAN single point, 23 runs: from 6 s (7 atoms, 980 k-points) to 57 s (14 atoms, 576 k-points, spin-polarised) on 16 vCPUs, summing to 8.2 min.", "r²SCAN relaxation, 7 runs: from 8 s (7 atoms, 360 k-points, 8 steps) to 30 s (14 atoms, 225 k-points, spin-polarised, 7 steps) on 16 vCPUs, summing to 2.6 min.", "r²SCAN single point with band energies (14 atoms, 576 k-points, bands at 264 k-points, spin-polarised): 30 s on 16 vCPUs (AMD EPYC).", "Together these used 3.5 vCPU-hours."]}}